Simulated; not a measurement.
{"material": "amorphous Zn₇₈Ga₂₂ oxide", "family": "amorphous oxide semiconductors", "design": {"base": "Zn", "second": "Ga", "second_percent": 22, "third": null, "third_percent": 0, "fourth": null, "fourth_percent": 0}, "nominal_atomic_percent": {"Ga": 10.43, "O": 52.61, "Zn": 36.97}, "method": "One cell of this glass, which learned potentials quenched from the melt and DFT then relaxed. One cell's values scatter about the glass's. Springs kept the hot anions from pairing. So fast a quench leaves more disorder than a real glass has, and the composition may really crystallise or unmix. VASP then calculated the cells in r²SCAN+rVV10 at one k-point, without spin. A cell counts as relaxed if no force is over 0.15 eV/Å. A learned potential proposes how the ions follow a strain or a field, and directions in which it slides are pinned. That can leave one cell's modulus a fifth too high. The moduli are Voigt's averages, an upper bound. Neighbours are counted within 1.32 times the cation's usual distance to its three nearest anions, and their means are over the cations. The mean bond length averages each kind of bond's median. The formation energy is from the elements' crystals and molecules, whose runs had their own cutoff and k-meshes, with no correction. The electrons' responses are plain r²SCAN's. The spectrum is of independent electrons on a finer mesh, with the empty bands raised by HSE06's shift. Tauc's line is fitted where α is 30,000 to 200,000 per cm, and no gap is given where it ends well below the cells' lowest transitions. The index is at 633 nm, from ε∞ in a finite field, with that spectrum's dispersion.", "check_against_measurements": {"summary": "Against measurements on dense films and bulk glasses of oxides and oxynitrides, this method's mean error, and its root-mean-square error in a change, were: density 1% low and 5% (45 cases); Young's modulus 18% low and 21% (29 cases); index 1% high and 3% (34 cases); dielectric constant κ 3% low and 37% (76 cases); Tauc gap 13% low and 23% (31 cases, and 1 with no value). Over amorphous materials of all sorts, they were 1% high and 2% for 50 bond lengths, and 1% high and 13% for 53 coordination numbers. No formation energy or thermal conductivity was compared.", "properties": {"density": {"bar": "met", "least_change_taken_as_resolved": "12%"}, "Young's modulus": {"bar": "missed, with an error in a change of 21% (23% among films), against a bar of 11% and 64% for predicting no change", "least_change_taken_as_resolved": "26%"}, "refractive index": {"bar": "missed, with an error in a change of 4.1% among films, against a bar of 3.5% and 19% for predicting no change", "least_change_taken_as_resolved": "7%"}, "dielectric constant κ": {"bar": "missed, with an error in a change of 37% (45% among films), against a bar of 15% and 90% for predicting no change", "least_change_taken_as_resolved": "57%"}, "mean bond length": {"bar": "missed, with an error in a change of 2.7% among films, against a bar of 2% and 22% for predicting no change", "least_change_taken_as_resolved": "4%"}, "mean coordination number": {"bar": "missed, with an error in a change of 13% (15% among films), against a bar of 10% and 69% for predicting no change", "least_change_taken_as_resolved": "17%"}}}, "atoms_in_the_cell": {"Ga": 10, "O": 51, "Zn": 36}, "density_g_per_cm3": 5.389, "youngs_modulus_gpa": 90.359, "mean_coordination": 4.196, "mean_bond_length_angstrom": 1.966, "formation_energy_ev_per_atom": -1.649, "bulk_modulus_gpa": 102.135, "shear_modulus_gpa": 33.403, "failures": [], "structure_from_the_learned_potential": {"cubic_cell_side_angstrom": 10.668, "positions_angstrom": {"Ga": [[0.933, 4.727, 2.648], [7.869, 1.91, 9.78], [9.283, 6.658, 3.868], [8.967, 5.486, 6.712], [2.262, 2.799, 10.199], [3.359, 7.473, 9.906], [3.736, 3.596, 3.246], [7.27, 0.289, 3.948], [5.411, 7.135, 7.371], [10.113, 7.091, 1.033]], "O": [[9.242, 10.067, 6.698], [8.709, 6.409, 2.079], [2.754, 5.089, 2.938], [2.337, 4.766, 6.249], [8.182, 10.367, 2.505], [5.716, 1.025, 3.313], [2.643, 8.997, 10.667], [2.8, 2.313, 4.134], [8.044, 5.975, 5.127], [5.863, 6.609, 2.899], [8.744, 2.908, 0.405], [7.755, 3.835, 3.102], [5.151, 4.044, 4.372], [3.432, 4.116, 9.768], [3.965, 2.484, 7.052], [9.801, 3.927, 6.151], [4.621, 8.136, 8.732], [0.074, 8.622, 1.718], [0.676, 9.533, 8.335], [0.289, 5.939, 3.969], [7.139, 7.829, 7.565], [8.07, 0.069, 9.958], [0.844, 1.778, 6.406], [6.229, 2.634, 9.423], [7.189, 8.154, 10.523], [3.894, 8.479, 3.131], [3.258, 1.27, 9.724], [8.257, 1.427, 5.079], [6.053, 0.115, 7.764], [0.466, 0.539, 10.514], [4.655, 3.064, 1.67], [8.928, 1.765, 8.236], [0.395, 0.237, 3.781], [0.514, 5.562, 1.093], [6.654, 9.542, 4.96], [6.628, 5.128, 0.171], [9.943, 6.908, 9.864], [3.593, 10.51, 5.435], [5.433, 10.302, 0.452], [2.053, 6.479, 9.014], [0.21, 3.269, 3.595], [5.059, 5.324, 7.602], [4.256, 6.606, 0.608], [1.497, 2.883, 1.26], [4.755, 7.884, 5.828], [10.277, 6.778, 6.938], [2.901, 0.353, 1.98], [8.105, 5.242, 8.286], [0.716, 3.431, 9.284], [1.655, 8.089, 5.861], [9.342, 8.353, 4.552]], "Zn": [[8.144, 4.54, 1.278], [9.842, 9.593, 3.112], [1.284, 9.992, 1.202], [8.041, 8.56, 6.035], [10.419, 2.828, 7.706], [5.699, 8.101, 4.077], [4.015, 9.374, 1.411], [4.754, 4.604, 0.362], [6.369, 6.901, 1.023], [3.862, 0.602, 3.684], [1.312, 1.659, 2.881], [7.781, 0.759, 6.999], [9.804, 10.548, 9.025], [4.886, 1.645, 8.455], [4.375, 4.073, 6.116], [8.091, 7.03, 9.155], [5.178, 9.862, 6.332], [2.023, 10.434, 9.372], [10.481, 2.254, 0.423], [6.104, 9.431, 9.303], [10.203, 0.694, 5.429], [3.004, 4.959, 8.095], [1.203, 6.265, 5.698], [9.049, 3.185, 4.429], [0.609, 5.266, 9.866], [3.799, 6.631, 2.515], [4.364, 1.251, 0.794], [3.039, 8.693, 4.872], [6.278, 2.731, 2.819], [6.463, 4.483, 8.87], [2.704, 1.388, 6.169], [0.537, 7.633, 8.488], [0.03, 8.87, 6.248], [6.637, 5.245, 4.023], [7.386, 9.884, 0.89], [1.104, 3.498, 5.382]]}}, "structure_relaxed_by_dft": {"cubic_cell_side_angstrom": 10.602, "positions_angstrom": {"Ga": [[0.803, 4.586, 2.562], [7.778, 1.82, 9.741], [9.176, 6.686, 3.888], [8.921, 5.473, 6.701], [2.248, 2.826, 10.159], [3.355, 7.392, 9.834], [3.687, 3.626, 3.18], [7.278, 0.285, 3.869], [5.374, 7.075, 7.312], [9.909, 7.094, 1.064]], "O": [[9.17, 10.038, 6.751], [8.454, 6.712, 2.161], [2.623, 5.065, 2.78], [2.338, 4.753, 6.176], [8.256, 10.299, 2.457], [5.757, 1.059, 3.195], [2.649, 8.936, 10.574], [2.809, 2.322, 4.115], [7.944, 6.019, 5.169], [5.73, 6.53, 2.924], [8.631, 2.681, 0.527], [7.774, 3.908, 3.062], [5.119, 4.021, 4.31], [3.463, 4.093, 9.714], [3.874, 2.529, 7.045], [9.745, 3.921, 6.107], [4.576, 8.101, 8.646], [0.263, 8.417, 1.832], [0.753, 9.49, 8.184], [0.203, 5.851, 3.89], [7.095, 7.793, 7.565], [7.995, 10.567, 9.793], [0.843, 1.771, 6.416], [6.144, 2.603, 9.438], [7.135, 8.086, 10.492], [3.863, 8.464, 3.064], [3.214, 1.281, 9.672], [8.222, 1.423, 5.038], [5.976, 0.15, 7.683], [0.422, 0.428, 10.44], [4.644, 3.085, 1.634], [8.807, 1.819, 8.178], [0.497, 0.166, 3.861], [10.426, 5.217, 1.104], [6.629, 9.491, 4.896], [6.718, 5.092, 0.203], [9.9, 6.981, 9.818], [3.599, 10.473, 5.358], [5.456, 10.28, 0.432], [2.002, 6.364, 9.034], [0.2, 3.145, 3.604], [5.072, 5.257, 7.554], [4.273, 6.562, 0.6], [1.446, 2.884, 1.276], [4.727, 7.83, 5.767], [10.25, 6.74, 6.909], [2.899, 0.385, 1.948], [8.134, 5.176, 8.311], [0.691, 3.43, 9.247], [1.673, 8.016, 5.797], [9.338, 8.363, 4.618]], "Zn": [[8.314, 4.488, 1.21], [9.888, 9.503, 3.108], [1.319, 9.87, 1.183], [7.975, 8.543, 6.046], [10.331, 2.832, 7.68], [5.653, 8.064, 4.031], [4.045, 9.335, 1.349], [4.811, 4.618, 0.345], [6.45, 6.834, 1.143], [3.921, 0.642, 3.625], [1.352, 1.583, 2.888], [7.683, 0.814, 6.934], [9.73, 10.432, 8.84], [4.818, 1.653, 8.406], [4.371, 4.054, 6.054], [8.021, 6.976, 9.143], [5.129, 9.767, 6.289], [2.032, 10.383, 9.284], [10.398, 2.12, 0.448], [6.12, 9.373, 9.214], [10.143, 0.698, 5.44], [2.951, 4.858, 8.037], [1.186, 6.214, 5.584], [8.987, 3.184, 4.409], [0.414, 5.25, 9.796], [3.717, 6.607, 2.48], [4.392, 1.289, 0.758], [2.976, 8.7, 4.765], [6.305, 2.792, 2.718], [6.457, 4.43, 8.831], [2.692, 1.375, 6.117], [0.621, 7.606, 8.419], [0.047, 8.819, 6.198], [6.602, 5.23, 4.03], [7.393, 9.8, 0.882], [1.112, 3.463, 5.356]]}}, "run_times": ["melt and quench on the learned potential PET-MAD-S 1.6, 6 runs (95 to 99 atoms): 1,985 to 2,917 s each on 16 vCPUs (AMD EPYC, Intel Xeon).", "r²SCAN+rVV10 relaxation in VASP, 6 runs (95 to 99 atoms): 597 to 2,981 s each on 16 vCPUs (AMD EPYC, Intel Xeon).", "r²SCAN response to a field in VASP, 4 runs (97 to 99 atoms): 1,325 to 2,917 s each on 16 vCPUs (AMD EPYC, Intel Xeon).", "r²SCAN+rVV10 force constants in VASP, 4 runs (97 to 99 atoms): 1,264 to 1,907 s each on 16 vCPUs (AMD EPYC, Intel Xeon).", "r²SCAN+rVV10 elastic constants in VASP, 6 runs (95 to 99 atoms): 1,666 to 2,475 s each on 16 vCPUs (AMD EPYC, Intel Xeon).", "HSE06 levels in VASP, 4 runs (97 to 99 atoms): 211 to 369 s each on 16 vCPUs (AMD EPYC, Intel Xeon).", "r²SCAN optical spectrum in VASP, 4 runs (97 to 99 atoms): 1,116 to 1,763 s each on 16 vCPUs (AMD EPYC, Intel Xeon).", "r²SCAN response to a field in VASP (again, by damped steps, as the Born charges had missed their sum rule) (97 atoms): 4,118 s on 16 vCPUs (AMD EPYC)."]}